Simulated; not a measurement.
{"formula": "Na2CaTeS4", "space_group": "Imma", "property": "refractive index and optical absorption", "method": {"name": "r²SCAN by independent particles, moved to HSE06's gap, without excitons, local fields, phonons or spin–orbit coupling", "program": "dft", "known_error": "In our tests on 54 crystals with direct gaps over 1.2 eV, it missed the refractive index measured below the gap by 3% on average, while Abbe numbers were about a quarter too high, and absorption near the edge was often only half the measured."}, "notes": ["If p, d or f levels of Te form a band edge, spin–orbit coupling mixes them, which can brighten a weak or forbidden transition, though not one that parity forbids, and can shrink the spread between polarisations.", "The onsets share the error of HSE06's gap. In our tests on 150 semiconductors to which it gave 1 to 4 eV, HSE06 missed the measured gap by 0.3 eV on average, and was up to about 1 eV too narrow in ionic ones.", "Coordinates of k are in the reciprocal axes of the conventional cell."], "caution": "Some of these results are doubtful; see the notes after them.", "structure": {"cell": {"a": 7.877, "b": 8.118, "c": 11.294}, "sites": [["Na", "4a", 0, 0, 0], ["Na", "4c", 0.25, 0.25, 0.25], ["Ca", "4b", 0, 0, 0.5], ["Te", "4d", 0.25, 0.25, 0.75], ["S", "8h", 0, 0.02, 0.7497], ["S", "8i", 0.2456, 0.25, 0.5141]], "relaxed_in": "r²SCAN", "starting_structure": "a calculated one from the Alexandria database"}, "values": {"refractive_index_at_long_wavelengths": 2.82, "electronic_permittivity": 7.96, "refractive_index_at_589_nm": 3.36, "refractive_index_at_589_nm_by_polarisation": {"along a": 3.64, "along b": 3.1, "along c": 3.33}, "birefringence_at_long_wavelengths": 0.255, "birefringence_at_589_nm": 0.542, "abbe_number": null, "onset_of_direct_absorption_at_1_per_μm_eV": 1.87, "onset_above_band_gap_eV": 0.73, "onset_of_direct_absorption_at_10_per_μm_eV": 2.39, "direct_absorption_at_589_nm_per_μm": 4.8, "efficiency_of_an_ideal_solar_cell_0.5_μm_thick_by_direct_absorption_percent": 13.7}, "ground_state": {"method": "r²SCAN", "program": "dft", "energy_above_hull_meV_per_atom": 82, "magnetic_order": "none"}, "notes_on_the_results": {"notes": ["Every transition is moved up by 0.42 eV, which makes the least direct gap 1.72 eV, as in HSE06. The band gap in HSE06 is 1.14 eV, and without phonons nothing is absorbed between the two.", "The transition across r²SCAN's least direct gap, at the zone-boundary point k = (0, 0.5, 0.5), is forbidden or nearly so: its Kane energy 2|p|²/m is under 0.01 eV. The first transition at that point whose mean Kane energy is 1 eV or more lies 1.34 eV higher.", "Some polarisation reaches 1 per μm at 1.86 eV, and at 2.02 eV all of them do, a spread of 0.16 eV. By axis, it is first reached at 2.02 eV along a, 1.89 eV along b and 1.86 eV along c.", "Up to 9 eV, the mean ε₂, smoothed by 0.1 eV, has peaks of 15 at 3.9 eV and 5.4 at 8.3 eV.", "Light of 589 nm lies above the direct gap, so the index there is the real part of a complex one, which we haven't tested and which can change fast with the wavelength. The mean index rises by 0.4178 from 656 to 486 nm, for an Abbe number of 5.7, which doesn't count, since the crystal absorbs at or near those wavelengths.", "Sunlight (AM1.5G) offers 43.1 mA/cm² above the band gap of 1.14 eV, of which a film 500 nm thick on a mirror, with no reflection at its front, absorbs 18.1 by direct transitions. With only the radiative loss of a perfect absorber with that gap, a film's efficiency would be 13.7%. With so indirect a gap a real film also absorbs with a phonon's help, as silicon does, and could be far more efficient.", "Spin–orbit coupling, which is left out, narrows the least direct gap by 0.08 eV, and may move the onsets by as much.", "The remaining notes are on the crystal's structure and ground state.", "Without spin–orbit coupling, a narrow gap in r²SCAN of a compound of Sb, Te, Hg or Tl can be too wide as well as too narrow."]}, "run_times": {"this_property": ["HSE06 single point with band energies (16 atoms, 48 k-points, bands at 4 k-points): 60 s on 16 vCPUs (Intel Xeon).", "r²SCAN single point with independent-particle optics (16 atoms, 5×5×5 k-mesh, 146 bands, k·p interpolation between the k-points): 3.2 min on 4 vCPUs (Intel Xeon).", "r²SCAN single point with independent-particle optics (16 atoms, 5×5×5 k-mesh, 1 k-point for the optics, 34 empty bands): 59 s on 4 vCPUs (Intel Xeon).", "Together these used 33 vCPU-minutes."]}}